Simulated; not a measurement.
{"formula": "KPO3NH3", "space_group": "P2_1/c", "property": "band gap", "method": {"name": "HSE06, without phonons or spin–orbit coupling, but for the values that name the coupling", "program": "dft"}, "notes": ["Coordinates of k are in the reciprocal axes of the conventional cell."], "caution": "The crystal's structure or ground state is in some doubt; see the notes after the results.", "structure": {"cell": {"a": 6.118, "b": 6.878, "c": 11.872, "beta": 120.42}, "sites": [["K", "4e", 0.0386, 0.0114, 0.2901], ["P", "4e", 0.34, 0.6588, 0.5889], ["O", "4e", 0.1406, 0.7041, 0.4491], ["O", "4e", 0.2698, 0.7155, 0.6896], ["O", "4e", 0.3908, 0.205, 0.8752], ["N", "4e", 0.3354, 0.103, 0.0901], ["H", "4e", 0.1613, 0.1514, 0.0755], ["H", "4e", 0.3566, 0.1525, 0.0133], ["H", "4e", 0.4798, 0.1638, 0.1763]], "relaxed_in": "r²SCAN", "starting_structure": "a calculated one from the Materials Project"}, "values": {"band_gap_eV": 6.52, "gap_type": "indirect", "valence_top_at": "zone-boundary point k = (0.5, 0, 0)", "conduction_bottom_at": "Γ", "least_direct_gap_eV": 6.56, "least_direct_gap_at": "Γ", "band_gap_with_spin_orbit_eV": 6.52}, "ground_state": {"method": "r²SCAN", "program": "dft", "energy_above_hull_meV_per_atom": 0, "band_gap_eV": 5.39, "magnetic_order": "none"}, "notes_on_the_results": {"notes": ["Spin–orbit coupling doesn't change the gap in r²SCAN on this structure, and so is taken not to change HSE06's.", "The remaining notes are on the crystal's structure and ground state.", "Learned potentials relaxed some other structures of this formula and put them higher, and DFT didn't calculate them, so one may still be lower."], "on_the_method": {"known_error": "In our tests on 19 crystals other than halides to which it gave over 6 eV, HSE06 missed the measured gap, mostly an edge of absorption, by 0.65 eV on average, and was usually too narrow."}}, "run_times": {"this_property": ["HSE06 single point with band energies (36 atoms, 12 k-points, bands at 6 k-points): 15 s on 16 vCPUs (AMD EPYC).", "r²SCAN+SOC single point with band energies (36 atoms, 24 k-points, with a search for the band edges over many further k-points): 19 s on 16 vCPUs (AMD EPYC).", "Together these used 9.1 vCPU-minutes.", "Of these, the runs added for a study of the band edges with spin–orbit coupling (methods run: r²SCAN+SOC) used 5.1 vCPU-minutes.", "A calculation may also rest on runs that weren't added for it."]}}